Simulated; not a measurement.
{"formula": "TaMnRhPt", "space_group": "Pmmm", "property": "magnetic moments under pressure", "method": {"name": "r²SCAN, from cells of slightly less and more volume with the shape and atoms relaxed, at 0 K", "program": "dft", "known_error": "In our tests of r²SCAN on three strongly magnetic metals, the net moment's fall with pressure was within 12% of the measured one in two of them, but three times too small in YFe₂, and in 29 crystals whose d ln m/d ln V was 1 or more, another meta-GGA found no magnetic order in half, and typically differed by a factor of two in the rest."}, "notes": ["The values leave out spin–orbit coupling.", "The remaining notes are on the crystal's structure and ground state.", "r²SCAN can give a metal moments that are too large, or that the real one lacks, and can choose the wrong order."], "structure": {"cell": {"a": 3.873, "b": 3.805, "c": 4.024}, "sites": [["Ta", "1a", 0, 0, 0], ["Mn", "1d", 0.5, 0, 0.5], ["Rh", "1f", 0.5, 0.5, 0], ["Pt", "1g", 0, 0.5, 0.5]], "relaxed_in": "r²SCAN", "starting_structure": "a calculated one from the Alexandria database"}, "values": {"log_moment_slope_with_log_volume": 1.12, "hydrostatic_bulk_modulus_GPa": 225}, "ground_state": {"method": "r²SCAN", "program": "dft", "energy_above_hull_meV_per_atom": 41, "magnetic_order": "ferromagnetic"}, "notes_on_the_results": {"notes": ["With 2% less and more volume (steps of 0.02 in ln V), and the shape and atoms relaxed, in the same magnetic order, the pressure changes by +4.72 and −4.29 GPa, which is a bulk modulus of 225 GPa. Each 1% of volume changes a by 0.39%, b by 0.23% and c by 0.38%.", "The integral of the spin density's size, which is 1.15 μB per atom, changes by −2.26% when squeezed and by +2.23% when stretched, so d ln m/d ln V is 1.12. The net moment changes by −0.014 and +0.011 μB per formula unit."]}, "run_times": {"this_property": ["r²SCAN relaxation in a fixed cell, 6 runs (4 atoms, 3,456 k-points, spin-polarised, 1 step): 11 to 19 s each on 16 vCPUs (AMD EPYC), summing to 96 s."]}}